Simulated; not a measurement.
{"formula": "NbCoIrZn", "space_group": "F-43m", "property": "surface energy and work function", "of": {"face": "(1 1 1)", "terminations": ["Zn, with Ir at 0.88 Å beneath it as cut", "Co, with Nb at 0.88 Å beneath it as cut"]}, "method": {"name": "r²SCAN on a slab", "program": "dft", "known_error": "In our r²SCAN tests on four faces of Fe and Ni, work functions were 0.25 to 1.0 eV too low, and Fe's mean surface energy matched measurement; other magnets' are untested."}, "notes": ["The slab was started in the crystal's magnetic order, and no other was tried at the face.", "The surface stress is rough: in our test on one face of a metal, it went from 0.8 to 1.9 N/m with the mesh and the thickness.", "The moments are sizes, for each element's outermost atoms, however deep those lie. Each is within a sphere whose radius is about 0.4 of its atom's shortest bond, so a change in that bond at the face changes the value by that alone.", "The cut breaks 18.6 Co–Ir (3.05 to 3.06 Å), 18.6 Co–Zn (2.64 Å), 18.6 Nb–Zn (3.05 to 3.06 Å), 6.2 Ir–Zn (2.64 Å), 6.2 Nb–Co (2.64 Å) and 6.2 Nb–Ir (2.64 Å) bonds per nm², for the two new faces together.", "The slab's two sides differ, so its energy and stress are their means, and any pair of numbers is in the order of the terminations.", "The slab is bare and stoichiometric. A learned potential (PET-OMat) chose its cut and starting positions, from which r²SCAN relaxed it, with its middle held. A reconstruction may have been missed, and no other thickness was tried.", "The values leave out spin–orbit coupling.", "The remaining notes are on the crystal's structure and ground state.", "r²SCAN can give a metal moments that are too large, or that the real one lacks, and can choose the wrong order."], "caution": "The crystal's structure or ground state is in some doubt; see the notes after the results.", "structure": {"cell": {"a": 6.098}, "sites": [["Nb", "4a", 0, 0, 0], ["Co", "4c", 0.25, 0.25, 0.25], ["Ir", "4d", 0.75, 0.75, 0.75], ["Zn", "4b", 0.5, 0.5, 0.5]], "relaxed_in": "r²SCAN", "starting_structure": "a calculated one from the Alexandria database", "slab": {"atoms": 24, "thickness_A": 10.6, "surface_cell": {"a": 4.31, "b": 7.48, "gamma": 90.0}}}, "values": {"mean_surface_energy_J_per_m2": 2.51, "work_function_eV": [4.84, 4.37], "mean_tensile_surface_stress_averaged_over_directions_N_per_m": 0.3, "outer_atoms_move_out_from_slab_middle_A": [{"Zn": -0.11}, {"Co": -0.2}], "moment_within_spheres_of_topmost_atoms_μB": [{"Co": 1.5}, {"Co": 1.8}], "their_moment_within_spheres_in_the_crystal_μB": [{"Co": 1.59}, {"Co": 1.59}]}, "ground_state": {"method": "r²SCAN", "program": "dft", "energy_above_hull_meV_per_atom": 0, "magnetic_order": "antiferromagnetic"}, "notes_on_the_results": {"notes": ["Another cut of this face gives 2.46 J/m², as the mean of its two sides.", "The remaining notes are on the crystal's structure and ground state.", "The crystal's relaxation moved far from the starting structure.", "The crystal's relaxation began in space group I-4m2 with 4 atoms in the primitive cell, and ended within 0.03 Å of the higher symmetry of space group F-43m."]}, "run_times": {"this_property": ["The learned potential PET-OMat, first guess at the structure, which DFT may not use (8 atoms): 9 s on 4 vCPUs (Intel Xeon).", "The learned potential PET-OMat, screening and relaxations of candidate slabs, 3 runs (at most 96 atoms): from 25 s (1 face) to 81 s (8 faces) on 16 vCPUs (Intel Xeon), summing to 2.4 min.", "r²SCAN relaxation in a fixed cell, 5 runs (spin-polarised, cell with vacuum): from 68 s (16 atoms, 81 k-points, 5 steps) to 2.3 min (24 atoms, 45 k-points, 7 steps) on 16 vCPUs, summing to 8.0 min.", "r²SCAN single point, 9 runs (spin-polarised): from 17 s (8 atoms, 1,859 k-points) to 2.5 min (24 atoms, 104 k-points, cell with vacuum) on 16 vCPUs, summing to 10 min.", "Together these used 5.5 vCPU-hours.", "These runs were for 5 cuts of its faces together."]}}